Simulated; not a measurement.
{"film": "amorphous InGaZnO₄", "defect": "one added H", "method": "Plane-wave PAW DFT in VASP 6.6.1, with the potentials In_d, Ga_d_GW, Zn, O and H, at 450 eV, in a periodic amorphous cell of about 72 metal atoms, made self-consistent at the one k-point (¼, ¼, ¼). Each run begins with a rough one in PBEsol, which in a charged cell gives a BRMIX warning, as it starts from neutral atoms. Every run is a single point at a structure that r²SCAN relaxed in our DFT code, in a cell that a learned potential had quenched. A defect's structure is a minimum from a search about one site. It needn't be the lowest there, nor its charge the stable one. The cell has one defect for about 100 O, and a uniform background cancels any charge. Its O are matched to the perfect film's by the least movement, which also names any vacant site, and a distance from the defect is from the nearest of that site and its H. r²SCAN and LAK are meta-GGAs, and HSE06 is a screened hybrid. A quadrupole coupling, as NMR sees it, is C_Q = eQV_zz/h, where V_zz is the largest principal value in size of the electric field gradient at the nucleus, with the atoms at rest and no spin. η is that tensor's asymmetry, from 0 to 1, and near 1 the sign of C_Q means little. Q is 2.85783 for ²H, −25.58 for ¹⁷O, 772 for ¹¹⁵In, 107 for ⁷¹Ga and 122 for ⁶⁷Zn, in mb (Pyykkö, Mol. Phys. 116, 1328, 2018), the last good to 8%. The cores are frozen, so their polarisation is left out. The atoms described are any H, any hydroxyl's O, the nearest metal to any H on metal and, where electrons are trapped, the nearby metal or pair of metals whose spheres gain most s electrons in r²SCAN. Beside an H, those must also match the metals that hold the electrons in our DFT code. If that leaves no O or no metal, the most changed one is added, which is that within 4 Å whose 1s level the defect moves most, up or down. In, Ga and Zn count as bonded to O within 2.65, 2.35 and 2.5 Å, and to H within 2.45, 2.2 and 2.25, and H to O within 1.3.", "film's_making": "The film is modelled by 8 cubic, periodic and stoichiometric cells of 168 atoms, with no surface and no hydrogen of their own. A learned potential cooled each from a melt, at 10 K/ps from 1,900 to 700 K, at no pressure. r²SCAN relaxed the cells to zero pressure, though a cube keeps a shear stress of about 1 GPa, and aged them: it put a vacancy (neutral, and +2) or a proton at each O, or a hydride beside each metal atom, relaxed, undid that and relaxed again, and kept any form that was over 0.04 eV lower with no O–O or metal–metal bond. A wider search can still find lower ones. A sputtered or ALD film isn't made so, and its structure may differ.", "known_errors": "Against PySCF's r²SCAN with all electrons in 11 small molecules, the gradients at In, Ga and Zn were on average 10 to 12% too small with the usual potentials, and 2 to 4% with semicore ones, which free the next s and p shells. With either they were about 4% too small at O, and 3% too large at H. In four cells of amorphous InGaZnO₄, semicore potentials raised In's by 10%, Ga's by 9% and Zn's by 4%. No value here is corrected for that. In five defects' cells with the usual potentials, a cutoff of 600 eV or four k-points moved an element's in r²SCAN by under 1% on average. No larger cell was tried, and no second code has repeated a film.", "lab_check": "Against seven measured couplings of Zn, Ga and O in crystalline oxides and hydroxides, r²SCAN's median miss was 20%, which misses our bar of 15%, LAK's 20% and HSE06's 18%. r²SCAN's were 20 to 26% too small at three Ga, 43% at the one Zn, and up to 17% too large at three O. With semicore potentials, which we tried afterwards, its median miss was 18%. We found none at In or H, or in a film.", "series": "Quadrupole couplings: added H atoms in amorphous InGaZnO₄", "cell": {"name": "cell 5, site 80", "atoms_with_no_defect": "In24 Ga24 Zn24 O96", "side_Å": 12.84, "film's_density_g/cm³": 5.84}, "charge": "−1", "hydrogen_is": "H on metal", "atoms_within_4_Å_of_the_defect_or_described_below,_by_their_numbers_in_this_cell,_xyz_in_Å": "H 168: 0.00 0.00 0.00; In 9: -1.01 -1.34 0.94; In 21: 1.78 0.06 -0.84; O 138: 1.59 -2.07 -0.62; O 80: 1.93 1.88 0.52; O 83: -1.53 -2.30 -0.77; O 140: -2.16 0.08 1.97; O 87: 0.47 -1.49 2.49; O 163: 1.19 1.67 -2.17; O 86: -0.88 2.80 1.07; O 165: -0.38 -0.88 -2.99; Zn 62: -2.13 -1.18 -2.19; Zn 54: 1.76 -2.41 1.38; Ga 39: -2.35 1.81 1.51; Zn 71: 0.88 2.60 2.04; Zn 69: 1.74 3.15 -0.90; O 79: 0.07 1.41 3.48; In 14: 0.78 -2.55 -2.68; Ga 34: 0.79 -0.24 3.81; O 118: -3.55 0.04 -1.64; O 114: -2.15 2.87 -1.56; O 153: 3.89 0.24 -0.46; O 94: -0.32 -3.77 1.13", "about_this_form": ["This form came from a search for H on metal, which usually isn't the lowest at this charge: in r²SCAN a hydroxyl beside a metal–metal bond is often lower."], "nuclei": [{"nucleus": "²H of atom 168", "is": "an H on metal", "neighbours_(and_how_many_O_each_metal_has)": "In at 1.92 Å (5 O), In at 1.97 Å (5 O); nearest O at 2.69 and 2.74 Å", "C_Q_MHz": {"r²SCAN": 0.052, "LAK": 0.054, "HSE06": 0.053}, "η": {"r²SCAN": 0.23, "LAK": 0.23, "HSE06": 0.23}}, {"nucleus": "¹⁷O of atom 138", "is": "the most changed O within 4 Å", "neighbours_(and_how_many_O_each_metal_has)": "Zn at 2.03 Å (5 O), In at 2.16 Å (5 O), Zn at 2.17 Å (5 O), In at 2.27 Å (5 O)", "from_the_defect_Å": 2.69, "in_the_perfect_film": "Zn at 2.02 Å (4 O), In at 2.05 Å (5 O), In at 2.25 Å (5 O), In at 2.34 Å (6 O)", "moved_from_there_Å": 0.87, "in_the_perfect_film_in_r²SCAN": {"C_Q_MHz": 2.14, "η": 0.68}, "C_Q_MHz": {"r²SCAN": 4.61, "LAK": 4.37, "HSE06": 4.77}, "η": {"r²SCAN": 0.14, "LAK": 0.16, "HSE06": 0.13}}, {"nucleus": "¹¹⁵In of atom 9", "is": "the nearest metal to an H on metal", "neighbours": "O at 2.03, 2.10, 2.15, 2.40 and 2.53 Å; H at 1.92 Å; nearest metal Zn at 3.00 Å", "from_the_defect_Å": 1.92, "in_the_perfect_film": "O at 2.05, 2.10, 2.14, 2.29, 2.33 and 2.34 Å; nearest metal Zn at 2.95 Å", "moved_from_there_Å": 0.26, "in_the_perfect_film_in_r²SCAN": {"C_Q_MHz": -268, "η": 0.99}, "C_Q_MHz": {"r²SCAN": -262, "LAK": -260, "HSE06": -278}, "η": {"r²SCAN": 0.35, "LAK": 0.36, "HSE06": 0.34}}], "other_atoms_within_4_Å": {"columns": "the atom (and its neighbours), its distance from the defect in Å, C_Q in MHz in the perfect film in r²SCAN, the same here in r²SCAN, LAK and HSE06, and η here in r²SCAN", "rows": ["In 21 (5 O and 1 H, was 5 O) 1.97 -102 195 192 202 0.22", "O 80 (InZn3) 2.74 1.62 1.64 1.63 1.64 0.81", "O 83 (InGaZn, was In2GaZn) 2.86 2.82 4.87 4.52 5.09 0.37", "O 140 (InGaZn) 2.93 5.81 5.26 4.85 5.48 0.50", "O 87 (InGaZn) 2.94 3.72 3.92 3.61 4.12 0.93", "O 163 (In3Zn) 2.98 2.76 2.31 -2.10 2.52 0.91", "O 86 (InGaZn) 3.13 5.69 6.02 5.66 6.20 0.54", "O 165 (InGaZn) 3.14 4.67 4.57 4.32 4.73 0.77", "Zn 62 (4 O) 3.28 -13.5 -8.9 -8.9 -9.2 0.97", "Zn 54 (5 O, was 4 O) 3.28 -18.2 -19.1 -19.3 -19.7 0.77", "Ga 39 (4 O) 3.33 20.6 21.1 21.4 22.2 0.72", "Zn 71 (5 O) 3.42 17.8 20.2 20.7 20.4 0.55", "Zn 69 (4 O) 3.71 -20.7 -20.6 -20.8 -21.6 0.83", "O 79 (InGaZn) 3.76 5.82 6.07 5.75 6.22 0.62", "In 14 (5 O) 3.78 -254 -304 -302 -319 0.43", "Ga 34 (4 O) 3.90 27.0 26.8 26.7 27.8 0.40", "O 118 (Ga2Zn) 3.91 5.76 5.65 5.22 5.86 0.53", "O 114 (In2Ga) 3.91 -4.78 -5.01 -4.69 -5.24 0.80", "O 153 (In3Zn) 3.92 3.22 3.47 3.33 3.64 0.84", "O 94 (In3GaZn, was In3Ga) 3.95 -3.22 -3.27 -3.15 -3.38 0.14"]}, "run_times": ["r²SCAN ground state, with core levels and field gradients, in VASP, 2 runs (168 to 169 atoms): 502 to 996 s each on 16 vCPUs (AMD EPYC).", "LAK ground state, with core levels and field gradients, in VASP (169 atoms): 845 s on 16 vCPUs (AMD EPYC).", "HSE06 ground state, with core levels and field gradients, in VASP (169 atoms): 1,942 s on 16 vCPUs (Intel Xeon)."]}